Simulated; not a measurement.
{"formula": "GeH2SI2", "space_group": "Cmc2_1", "property": "electric field gradients and quadrupole couplings", "method": {"name": "r²SCAN+rVV10", "program": "dft", "known_error": "In our tests on 74 crystals, 83 quadrupole couplings of various elements lay typically 10% from the measured ones, and within 25% four times in five, though small ones can be far off."}, "notes": ["The gradients are for atoms at rest. Vzz is the tensor's principal value of largest size. A coupling is the size of eQVzz/h, for the isotope's tabulated quadrupole moment Q (Stone, IAEA, INDC(NDS)-0833, 2021).", "Spin–orbit coupling is left out, which can move the gradients at and beside I. In our tests it moved some heavy elements' by next to nothing, and Bi's in Bi₂Se₃ by over half.", "Our tests had no ²H.", "The remaining notes are on the crystal's structure and ground state.", "The gap in r²SCAN+rVV10 is typically 20 to 30% too narrow, by our tests."], "caution": "Some of these results are doubtful; see the notes after them.", "values": {"sites": {"Ge": {"Vzz_1e21_V_per_m2": 8.43, "asymmetry": 0.2, "isotope": "73Ge", "quadrupole_coupling_size_MHz": 40.0, "highest_NQR_line_MHz": 6.64}, "H": {"Vzz_1e21_V_per_m2": 1.96, "asymmetry": 0.1, "isotope": "2H", "quadrupole_coupling_size_MHz": 0.135, "highest_NQR_line_MHz": 0.105}, "S": {"Vzz_1e21_V_per_m2": 13.2, "asymmetry": 0.99, "isotope": "33S", "quadrupole_coupling_size_MHz": 22.1, "highest_NQR_line_MHz": 12.8}, "I": {"Vzz_1e21_V_per_m2": 34.4, "asymmetry": 0.31, "Vzz_axis": "towards a neighbouring Ge", "isotope": "127I", "quadrupole_coupling_size_MHz": 573, "highest_NQR_line_MHz": 169}}}, "structure": {"cell": {"a": 14.515, "b": 5.61, "c": 8.495}, "sites": [["Ge", "4a", 0, 0.002, 0], ["H", "8b", 0.0679, 0.504, 0.3768], ["S", "4a", 0, 0.5269, 0.4852], ["I", "8b", 0.1442, 0.031, 0.2116]], "relaxed_in": "r²SCAN+rVV10", "starting_structure": "a calculated one from the Alexandria database"}, "ground_state": {"method": "r²SCAN+rVV10", "program": "dft", "energy_above_hull_meV_per_atom": 63, "magnetic_order": "none"}, "notes_on_the_results": {"notes": ["By Löwdin's projections, I's p orbital along the axis of Vzz holds 1.56 electrons, and the two across it 1.86 each on average. These counts move charge from anions to cations, so they compare only between sites with like neighbours, and to about 0.03 electron. In our tests such counts followed large changes of a gradient, but not always those of about 10%.", "Where the asymmetry is near 1, Vzz's sign and axis say little."]}, "run_times": {"this_property": ["r²SCAN+rVV10 single point with electric field gradients (12 atoms, 120 k-points): 51 s on 4 vCPUs (Intel Xeon).", "r²SCAN+rVV10 single point (12 atoms, 120 k-points): 64 s on 4 vCPUs (Intel Xeon).", "Together these used 7.7 vCPU-minutes."]}}